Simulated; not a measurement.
{"material": "amorphous SiO₂/largely crystalline HfO₂ with an oxide layer of 75% Sm and 25% Zr", "family": "dipole layers between amorphous silica and largely crystalline hafnia", "design": {"dopant": "Zr", "codopant": "Sm", "share": 75}, "added_cations_1e14_per_cm2": {"Sm": 5.44, "Zr": 1.81}, "method": "Learned potentials made this structure. NEP89 quenched the two films, and PET-MAD relaxed them, and then, with every mass set to 25 u, melted the middle of the stack at 5000 K, held it at 3200 K for 4.5 ps, cooled it to 1400 K in 9 ps and then to 100 K, and relaxed it. r²SCAN in our DFT code at 500 eV (PAW, Γ point, dipole correction) then relaxed it for up to 12 steps, towards 0.12 eV/Å. Atoms tagged 0 stayed where the potentials put them, and those tagged 2 moved as one body. The undoped stacks' and crystalline oxides' values were calculated beforehand in our DFT code, with the same PAW files. A threshold shift is the vacuum step of a blank, which is the same stack with a layer of HfO₂, less this stack's. The learned potential is poor for open 4f shells, so it melted Y in place of Sm, and only the DFT relaxation tells the two apart. There Sm is trivalent, with its 4f electrons held in the core, so their levels are left out of the gap.", "check_against_measurements": "This method missed its check: for six elements, differences between mean shifts were 0.32 V off, where 0.25 was allowed and predicting no change gives 0.44. That supports a large change's direction, and not its size. The other quantities are unchecked. No measured shift was compared for Sm. No measured shift was compared for Zr.", "limits": "There is no silicon channel, gate metal or fixed charge, and the layer was put at the interface by hand. The potentials have no explicit long-range electrostatics. PET-MAD's energies favour large dipoles more than r²SCAN's do, so it probably exaggerates differences between layers. The slab's free faces can set its gap. The melt's height is fixed by an assumed volume for each oxide, which the added thickness mostly repeats.", "note": "This is one small glass. Its step scatters from glass to glass by 0.6 to 1.2 V, depending on the layer, so only the mean of many is a prediction. A state's shares are as our DFT code divides it among the atoms, and another division would give other shares.", "caution": "Some of these results are doubtful; see the notes after them.", "zero_of_the_shifts": "The blank only adds HfO₂ to HfO₂, which should shift nothing, yet its vacuum step lies 0.26 ± 0.05 V from that of the stack with no layer, for an unknown cause. So the zero of these shifts is unsure by about that much, and those from the blank were mostly more negative than the measured ones.", "threshold_shift_of_all_cells_V": {"mean": -0.406, "standard_error": 0.067, "cells": 128, "mean_from_the_stack_with_no_layer": -0.142}, "r2SCAN": {"vacuum_step_hafnia_less_silica_eV": -0.11, "slab_gap_eV": 3.545, "highest_filled_state_shares": {"O": 0.95, "Si": 0.0, "Hf": 0.05, "Sm": 0.0, "Zr": 0.0}, "lowest_empty_state_shares": {"O": 0.42, "Si": 0.03, "Hf": 0.01, "Sm": 0.07, "Zr": 0.47}, "threshold_shift_V": -0.888, "largest_force_left_eV_per_angstrom": 0.458, "dopants": {"Sm": {"effective_coordination_number": 4.83, "oxygen_bond_angstrom": 2.3, "share_of_its_oxygens_on_Si": 0.52, "share_of_its_oxygens_on_Hf": 0.39}, "Zr": {"effective_coordination_number": 4.9, "oxygen_bond_angstrom": 2.071, "share_of_its_oxygens_on_Si": 0.55, "share_of_its_oxygens_on_Hf": 0.18}}, "Si_O_Si_bridges": 41, "oxygens_on_one_Si": 14, "O_O_bonds": 0}, "structure_from_the_learned_potentials": {"cell_angstrom": [10.5, 10.5, 30.0], "elements": "O O Si Si Si Si O Si O O O Si O O O O O O O O Si Si Si Si O O O O O O O Si O O O O O O Si O Si O O O Si Si Si Si O O Si Si Si O O O Si O O O O O O Si Si Si O O O O O O Hf O O O Hf O Hf O O Hf Hf O Hf O O O O Hf O Hf Hf O O O O O O O O O O O O O O O O Hf O O Hf Hf O Hf O O O O Hf Hf Hf O Hf Hf Hf Hf O O O O O O Hf O O O O Hf Hf O O Hf O Sm O Sm O Sm O Zr O O O O Sm O O O O Sm O Sm Zr", "tags": "010000111110011101010010010000100010011011011011111011111011000100110000112111222221222122211122112221212111111212222112121212211211222112112121111111111111111111111", "positions_angstrom": [[1.488, 1.186, 7.263], [3.659, 1.374, 10.356], [5.208, 3.607, 6.607], [2.001, 6.512, 8.828], [0.108, 1.765, 7.957], [2.524, 10.424, 7.037], [9.791, 2.069, 11.894], [8.784, 2.229, 13.191], [2.874, 3.107, 11.969], [2.646, 8.198, 12.678], [2.466, 4.545, 17.171], [10.142, 4.735, 8.257], [2.964, 9.984, 8.556], [8.987, 7.405, 10.217], [4.723, 9.581, 10.486], [9.646, 9.621, 16.739], [0.076, 7.246, 5.463], [6.71, 0.777, 16.276], [6.92, 10.474, 6.476], [5.404, 9.19, 13.111], [5.449, 0.636, 6.809], [6.545, 5.991, 6.749], [3.948, 4.392, 11.729], [3.738, 6.014, 6.472], [5.057, 3.62, 8.223], [6.631, 3.831, 10.256], [7.717, 6.801, 5.993], [5.443, 2.107, 6.13], [2.614, 6.814, 5.639], [1.752, 9.341, 6.105], [2.337, 7.143, 10.26], [5.653, 4.68, 9.287], [9.348, 0.839, 7.448], [1.266, 7.563, 7.832], [7.122, 8.856, 11.169], [9.539, 5.99, 7.437], [3.376, 6.123, 8.057], [4.805, 7.264, 11.443], [6.84, 4.13, 11.831], [9.103, 8.836, 6.578], [5.543, 8.731, 11.582], [0.165, 1.696, 9.546], [10.342, 3.314, 7.477], [8.678, 0.837, 13.983], [2.2, 3.619, 15.899], [9.23, 7.217, 6.393], [2.888, 1.386, 11.789], [7.491, 1.876, 17.177], [4.318, 4.88, 10.234], [9.192, 4.75, 9.607], [10.42, 0.904, 10.927], [4.172, 0.146, 9.435], [3.175, 7.125, 11.649], [7.408, 2.844, 12.622], [7.797, 5.45, 11.792], [10.381, 5.735, 11.764], [9.092, 5.869, 10.825], [7.96, 9.428, 8.673], [1.394, 0.749, 11.569], [9.512, 10.062, 10.745], [6.523, 4.466, 6.181], [3.907, 4.44, 6.044], [3.986, 0.092, 6.29], [8.405, 8.938, 10.173], [1.427, 7.761, 6.215], [8.323, 10.082, 7.246], [5.35, 4.284, 12.517], [2.94, 5.568, 12.27], [5.176, 6.732, 6.282], [1.083, 5.178, 8.868], [6.45, 5.825, 8.399], [5.37, 0.556, 8.429], [7.7, 1.79, 20.455], [3.858, 8.61, 18.575], [7.581, 4.407, 22.714], [9.577, 3.459, 13.967], [7.88, 6.744, 17.096], [9.396, 5.857, 20.939], [7.582, 8.188, 24.093], [0.586, 6.941, 22.512], [4.081, 4.412, 22.724], [5.832, 5.523, 22.997], [4.079, 8.191, 24.099], [8.769, 2.404, 16.328], [5.832, 0.279, 23.006], [0.581, 4.412, 22.723], [9.331, 1.642, 24.486], [3.415, 2.688, 15.48], [2.33, 1.647, 24.493], [4.081, 2.943, 24.117], [5.831, 1.644, 24.484], [0.63, 7.188, 20.392], [7.592, 7.418, 20.427], [0.491, 3.378, 18.912], [2.331, 9.339, 24.53], [2.331, 4.091, 24.537], [8.766, 4.691, 17.428], [0.638, 0.526, 18.82], [9.328, 4.087, 24.535], [0.584, 9.666, 22.714], [4.074, 1.694, 22.53], [5.72, 5.737, 20.796], [2.33, 6.896, 24.477], [5.873, 8.341, 20.465], [7.58, 1.689, 22.528], [4.268, 3.48, 19.253], [2.828, 7.741, 15.611], [7.325, 3.581, 19.711], [7.644, 5.983, 19.064], [5.837, 4.726, 18.849], [0.536, 5.84, 18.932], [4.069, 6.942, 22.513], [9.454, 9.741, 18.834], [0.583, 8.189, 24.098], [5.833, 9.335, 24.525], [2.331, 0.285, 23.011], [7.581, 9.662, 22.707], [7.991, 8.326, 18.41], [4.544, 9.932, 15.62], [4.08, 9.666, 22.714], [2.341, 9.765, 19.199], [0.581, 2.942, 24.118], [3.954, 1.844, 20.375], [9.332, 6.892, 24.465], [0.567, 1.905, 20.357], [9.331, 5.523, 22.997], [2.331, 5.529, 23.002], [4.175, 7.276, 20.365], [5.82, 1.041, 20.776], [5.834, 4.089, 24.536], [2.26, 3.03, 20.636], [2.349, 0.501, 20.87], [5.829, 6.895, 24.464], [0.583, 1.694, 22.531], [7.581, 2.94, 24.114], [2.34, 5.803, 20.843], [9.293, 0.458, 20.754], [9.33, 9.332, 24.523], [1.417, 4.61, 14.799], [9.303, 4.517, 19.436], [9.333, 0.279, 23.007], [9.41, 2.993, 20.81], [7.58, 6.935, 22.51], [2.279, 4.544, 19.2], [6.713, 7.93, 15.911], [0.905, 4.253, 12.748], [4.053, 6.025, 18.762], [0.725, 7.994, 16.296], [9.45, 8.397, 20.457], [4.592, 1.428, 16.751], [8.094, 1.055, 18.506], [3.128, 9.408, 14.243], [9.642, 6.439, 15.89], [6.241, 2.867, 17.498], [3.43, 0.674, 13.083], [0.849, 2.683, 16.189], [10.291, 0.789, 15.637], [3.59, 0.861, 18.616], [2.341, 8.351, 20.654], [6.076, 5.764, 17.101], [0.774, 8.498, 18.526], [4.56, 7.462, 16.888], [1.322, 9.862, 15.005], [6.668, 9.719, 14.823], [9.904, 4.196, 15.934]]}, "structure_after_r2SCAN": {"cell_angstrom": [10.5, 10.5, 30.0], "elements": "O O Si Si Si Si O Si O O O Si O O O O O O O O Si Si Si Si O O O O O O O Si O O O O O O Si O Si O O O Si Si Si Si O O Si Si Si O O O Si O O O O O O Si Si Si O O O O O O Hf O O O Hf O Hf O O Hf Hf O Hf O O O O Hf O Hf Hf O O O O O O O O O O O O O O O O Hf O O Hf Hf O Hf O O O O Hf Hf Hf O Hf Hf Hf Hf O O O O O O Hf O O O O Hf Hf O O Hf O Sm O Sm O Sm O Zr O O O O Sm O O O O Sm O Sm Zr", "tags": "010000111110011101010010010000100010011011011011111011111011000100110000112111222221222122211122112221212111111212222112121212211211222112112121111111111111111111111", "positions_angstrom": [[1.488, 1.186, 7.263], [3.534, 1.397, 10.258], [5.208, 3.607, 6.607], [2.001, 6.512, 8.828], [0.108, 1.765, 7.957], [2.524, 10.424, 7.037], [9.314, 1.907, 11.651], [8.801, 2.303, 13.143], [2.953, 3.289, 11.874], [2.661, 8.423, 12.595], [2.739, 4.871, 17.24], [10.142, 4.735, 8.257], [2.964, 9.984, 8.556], [9.001, 7.405, 10.155], [4.787, 9.684, 10.52], [9.683, 10.124, 16.79], [0.076, 7.246, 5.463], [6.551, 1.303, 16.33], [6.92, 10.474, 6.476], [5.424, 9.341, 13.121], [5.449, 0.636, 6.809], [6.545, 5.991, 6.749], [4.007, 4.567, 11.719], [3.738, 6.014, 6.472], [5.057, 3.62, 8.223], [6.606, 3.848, 10.312], [7.717, 6.801, 5.993], [5.443, 2.107, 6.13], [2.614, 6.814, 5.639], [1.752, 9.341, 6.105], [2.371, 7.174, 10.243], [5.653, 4.68, 9.287], [9.348, 0.839, 7.448], [1.266, 7.563, 7.832], [7.191, 8.933, 11.187], [9.539, 5.99, 7.437], [3.376, 6.123, 8.057], [4.853, 7.392, 11.44], [6.858, 4.258, 11.868], [9.103, 8.836, 6.578], [5.612, 8.842, 11.621], [0.21, 1.682, 9.529], [10.342, 3.314, 7.477], [8.648, 0.988, 14.048], [1.963, 4.198, 16.017], [9.23, 7.217, 6.393], [2.856, 1.579, 11.722], [7.371, 2.437, 17.154], [4.346, 4.998, 10.209], [9.193, 4.753, 9.6], [10.359, 0.932, 10.906], [4.172, 0.146, 9.435], [3.22, 7.309, 11.632], [7.426, 3.114, 12.845], [7.808, 5.567, 11.751], [10.407, 5.763, 11.739], [9.125, 5.896, 10.797], [7.96, 9.428, 8.673], [1.274, 1.104, 11.716], [9.663, 9.968, 10.67], [6.523, 4.466, 6.181], [3.907, 4.44, 6.044], [3.986, 0.092, 6.29], [8.454, 8.944, 10.161], [1.427, 7.761, 6.215], [8.323, 10.082, 7.246], [5.38, 4.48, 12.542], [3.058, 5.765, 12.309], [5.176, 6.732, 6.282], [1.083, 5.178, 8.868], [6.45, 5.825, 8.399], [5.37, 0.556, 8.429], [7.78, 2.394, 20.457], [3.866, 9.225, 18.588], [7.677, 5.056, 22.734], [9.894, 3.322, 13.842], [7.892, 7.344, 17.144], [9.525, 6.468, 20.944], [7.678, 8.837, 24.112], [0.683, 7.591, 22.531], [4.178, 5.062, 22.743], [5.928, 6.173, 23.017], [4.176, 8.84, 24.118], [8.492, 2.997, 16.103], [5.928, 0.929, 23.025], [0.678, 5.061, 22.743], [9.427, 2.292, 24.505], [2.868, 3.142, 15.206], [2.427, 2.296, 24.512], [4.177, 3.592, 24.136], [5.928, 2.294, 24.503], [0.703, 7.805, 20.397], [7.622, 8.025, 20.453], [0.624, 4.037, 19.043], [2.428, 9.989, 24.549], [2.428, 4.741, 24.556], [8.872, 5.175, 17.503], [0.693, 1.162, 18.802], [9.424, 4.737, 24.554], [0.68, 10.315, 22.733], [4.17, 2.343, 22.55], [5.853, 6.412, 20.814], [2.426, 7.546, 24.496], [5.922, 8.988, 20.482], [7.676, 2.339, 22.548], [4.393, 4.129, 19.444], [2.828, 8.11, 15.545], [7.411, 4.175, 19.71], [7.742, 6.576, 19.084], [5.93, 5.32, 18.898], [0.671, 6.51, 18.85], [4.166, 7.591, 22.532], [9.5, 10.331, 18.882], [0.68, 8.839, 24.117], [5.93, 9.984, 24.544], [2.428, 0.934, 23.03], [7.678, 10.311, 22.726], [8.017, 8.941, 18.464], [4.448, 10.412, 15.548], [4.176, 10.316, 22.733], [2.38, 10.391, 19.235], [0.678, 3.592, 24.137], [4.056, 2.431, 20.406], [9.429, 7.542, 24.485], [0.661, 2.522, 20.391], [9.428, 6.172, 23.017], [2.427, 6.179, 23.021], [4.237, 7.92, 20.395], [5.916, 1.636, 20.805], [5.931, 4.738, 24.555], [2.371, 3.627, 20.699], [2.426, 1.122, 20.889], [5.926, 7.544, 24.483], [0.679, 2.344, 22.55], [7.678, 3.59, 24.133], [2.417, 6.434, 20.864], [9.367, 1.075, 20.739], [9.426, 9.982, 24.542], [1.151, 5.306, 15.034], [9.405, 5.11, 19.484], [9.429, 0.928, 23.026], [9.479, 3.589, 20.837], [7.676, 7.585, 22.529], [2.416, 5.128, 19.282], [6.733, 8.505, 15.993], [1.125, 4.513, 12.935], [4.139, 6.628, 18.803], [0.72, 8.374, 16.381], [9.503, 9.001, 20.491], [4.403, 2.051, 16.608], [8.135, 1.704, 18.446], [3.097, 9.705, 14.207], [9.451, 6.949, 15.813], [6.143, 3.446, 17.507], [3.499, 0.901, 12.978], [0.573, 3.422, 16.467], [10.361, 1.335, 15.687], [3.618, 1.5, 18.613], [2.408, 8.983, 20.694], [6.179, 6.279, 17.11], [0.807, 9.134, 18.607], [4.597, 8.017, 16.89], [1.344, 10.277, 14.99], [6.703, 10.246, 14.769], [9.62, 4.732, 15.821]]}, "notes_on_the_results": {"known_limit": "Where our DFT code holds a lanthanide's 4f shell in the core, it uses pslibrary's PAW files with an added f projector. That projector was set by agreement with VASP, so a repeat in VASP isn't wholly independent. "}, "run_times": ["melt and quench of 2 cells with the learned potential PET-MAD, 64 runs (165 atoms): 2,221 to 6,675 s each on 4 vCPUs (AMD EPYC, Intel Xeon).", "r²SCAN relaxation in our DFT code, 128 runs (165 atoms): 161 to 1,222 s each on 16 vCPUs (AMD EPYC, Intel Xeon).", "HSE06 single point in our DFT code, 4 runs (165 atoms): 526 to 1,057 s each on 16 vCPUs (AMD EPYC, Intel Xeon)."]}